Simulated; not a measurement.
{"formula": "ErAsSe", "space_group": "Pnma", "property": "electric field gradients and quadrupole couplings", "method": {"name": "r²SCAN", "program": "our DFT code", "known_error": "These runs use's own PAW data, which differ from the ground state's."}, "notes": ["The gradients are for atoms at rest. Vzz is the tensor's principal value of largest size. A coupling is the size of eQVzz/h, for the isotope's tabulated quadrupole moment Q (Stone, IAEA, INDC(NDS)-0833, 2021).", "In our tests on five metals of lanthanides with 4f in the core, each relaxed in both codes, our DFT code's and VASP's gradients at atoms other than the lanthanide and Pt differed by up to a quarter, and small ones and their asymmetries by more.", "Any hyperfine field from the 4f moments of Er is left out.", "The remaining notes are on the crystal's structure and ground state.", "Er is calculated as trivalent, with its 4f electrons held in the core, so their moment and levels are left out. Its PAW file is pslibrary's, regenerated with an added f projector that was set by agreement with VASP."], "caution": "Some of these results are doubtful; see the notes after them.", "structure": {"cell": {"a": 17.328, "b": 3.862, "c": 3.896}, "sites": [["Er", "4c", 0.1397, 0.25, 0.2353], ["As", "4c", 0.0016, 0.25, 0.7154], ["Se", "4c", 0.3124, 0.25, 0.2376]], "relaxed_in": "r²SCAN", "starting_structure": "a calculated one from the Materials Project"}, "values": {"sites": {"Er": {"Vzz_1e21_V_per_m2": null}, "As": {"Vzz_1e21_V_per_m2": -31.7, "asymmetry": 0.19, "Vzz_axis": "along a", "isotope": "75As", "quadrupole_coupling_size_MHz": 239, "highest_NQR_line_MHz": 120}, "Se": {"Vzz_1e21_V_per_m2": -4.11, "asymmetry": 0.28}}}, "ground_state": {"method": "r²SCAN", "program": "our DFT code", "energy_above_hull_meV_per_atom": 0, "magnetic_order_without_4f_moments": "none"}, "notes_on_the_results": {"notes": ["In 10²¹ V/m², Vzz comes out as +5.15 (asymmetry 0.26) at Er. That isn't given as a value, since the 4f electrons are frozen as a round shell, which leaves out their own gradient.", "By Löwdin's projections in our DFT code, As's p orbital along the axis of Vzz holds 1.47 electrons, and the two across it 0.99 each on average. These counts move charge from anions to cations, so they compare only between sites with like neighbours, and to about 0.03 electron. In our tests such counts followed large changes of a gradient, but not always those of about 10%.", "At Se, a coarser mesh of k-points may change the gradient by up to a quarter, or by 0.04 × 10²¹ V/m² where it is small.", "The remaining notes are on the crystal's structure and ground state.", "The ground state's bands, in r²SCAN, touch or overlap only slightly, and that functional can close a real gap."]}, "run_times": {"this_property": ["Our DFT code, r²SCAN single point with electric field gradients (12 atoms, 756 k-points): 98 s on 4 vCPUs (Intel Xeon).", "Our DFT code, r²SCAN single point with electric field gradients on a coarser k-mesh as a check (12 atoms, 324 k-points): 28 s on 4 vCPUs (Intel Xeon).", "Our DFT code, r²SCAN single point (12 atoms, 160 k-points): 32 s on 4 vCPUs (AMD EPYC).", "Together these used 11 vCPU-minutes."]}}